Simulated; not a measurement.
{"formula": "LaCuOSe", "space_group": "P4/nmm", "property": "surface energy and band edges", "of": {"face": "(1 0 0)", "termination": "LaCuOSe, with LaCuOSe at 2.03 Å beneath it as cut"}, "method": {"name": "r²SCAN on a slab, with HSE06 for the band edges that are marked so", "program": "dft", "known_error": "In our tests on ten faces, ionisation energies were on average 0.4 eV off in HSE06 and 0.8 in r²SCAN, and up to 1.1 and 1.7 too low (MgO), and seven faces' affinities 0.3 and 0.4 eV off on average, and up to 0.9 and 1.2; the surface energy is untested."}, "notes": ["The cut breaks 11.2 La–Se (3.33 Å), 5.6 Cu–Se (2.51 Å) and 5.6 La–O (2.38 Å) bonds per nm², besides 5.6 Cu–Cu (2.87 Å) contacts, for the two new faces together.", "The slab is bare and stoichiometric. A learned potential (PET-OMat) chose its cut and starting positions, from which r²SCAN relaxed it, with its middle held. A reconstruction may have been missed.", "The remaining notes are on the crystal's structure and ground state.", "r²SCAN puts Cu's and Ag's filled d levels too high, so such a compound's gap is typically 0.6 to 1.1 eV too narrow, and can close."], "structure": {"origin_choice": 2, "cell": {"a": 4.057, "c": 8.815}, "sites": [["La", "2c", 0.25, 0.25, 0.3596], ["Cu", "2a", 0.75, 0.25, 0], ["O", "2b", 0.75, 0.25, 0.5], ["Se", "2c", 0.25, 0.25, 0.8331]], "relaxed_in": "r²SCAN", "starting_structure": "a measured one from the Crystallography Open Database", "slab": {"atoms": 40, "thickness_A": 20.3, "surface_cell": {"a": 4.06, "b": 8.81, "gamma": 90.0}}}, "values": {"surface_energy_J_per_m2": 0.81, "ionisation_energy_eV": 3.7, "electron_affinity_eV": 1.86, "ionisation_energy_hse06_eV": 4.21, "electron_affinity_hse06_eV": 1.49, "gap_at_face_eV": 1.84, "tensile_surface_stress_averaged_over_directions_N_per_m": 0.2, "outer_atoms_move_out_from_slab_middle_A": {"La": -0.16, "Cu": -0.6, "O": 0.06, "Se": 0.07}}, "ground_state": {"method": "r²SCAN", "program": "dft", "energy_above_hull_meV_per_atom": 0, "magnetic_order": "none"}, "run_times": {"this_property": ["The learned potential PET-OMat, first guess at the structure, which DFT may not use (8 atoms): 11 s on 4 vCPUs (Intel Xeon).", "The learned potential PET-OMat, screening and relaxations of candidate slabs, 3 runs (at most 128 atoms): from 40 s (1 face) to 2.3 min (12 faces) on 16 vCPUs, summing to 3.7 min.", "r²SCAN relaxation in a fixed cell, 6 runs (cell with vacuum): from 19 s (32 atoms, 9 k-points, 5 steps) to 40 s (48 atoms, 8 k-points, 5 steps) on 16 vCPUs (AMD EPYC), summing to 2.7 min.", "r²SCAN single point, 9 runs: from 8 s (8 atoms, 90 k-points) to 65 s (32 atoms, 16 k-points, cell with vacuum) on 4 vCPUs (AMD EPYC), summing to 4.6 min.", "r²SCAN single point, 3 runs (cell with vacuum): from 21 s (40 atoms, 15 k-points) to 34 s (48 atoms, 16 k-points) on 16 vCPUs (AMD EPYC), summing to 88 s.", "r²SCAN single point with band energies, 3 runs (cell with vacuum): from 51 s (40 atoms, 15 k-points, bands at 26 k-points) to 92 s (48 atoms, 16 k-points, bands at 28 k-points) on 16 vCPUs (AMD EPYC), summing to 3.5 min.", "r²SCAN single point with band energies, 2 runs (8 atoms, bands at 1 k-point): 7 s (64 k-points) and 7 s (75 k-points) on 4 vCPUs (AMD EPYC).", "HSE06 single point with band energies (8 atoms, 64 k-points, bands at 2 k-points): 21 s on 16 vCPUs (Intel Xeon).", "HSE06 single point, 3 runs (cell with vacuum): from 5.5 min (24 atoms, 6 k-points) to 14 min (32 atoms, 6 k-points) on 16 vCPUs (AMD EPYC), summing to 30 min.", "Together these used 12 vCPU-hours.", "These runs were for 3 cuts of its faces together."]}}